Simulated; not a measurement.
{"film": "amorphous Ge₂As₃Se₅", "guest": "Pb", "charge": "0", "method": "Plane-wave PAW DFT in our DFT code, at Γ, in fixed periodic cells with one added atom of the guest. Many starts were proposed by a learned potential, and r²SCAN found every structure here, with a cutoff of 330 eV, coarse grids and a held total spin. Energies are single points at those structures, with a free spin and the program's search for lower electronic states, in r²SCAN, r²SCAN+rVV10 and PBEsol at 570 eV, and in HSE06 and DD-PBE0 at 510 eV. (The cutoffs are smooth, and the program's warnings quote their upper ends, 10% higher.) Another method may prefer another site, spin or path than r²SCAN's. DD-PBE0 is PBE0 with 1/ε∞ of exact exchange, here 0.14. A full shell with a wide gap was tested for a magnetic state only in r²SCAN. There is no spin–orbit coupling, and no thermal or zero-point term. A cell's highest filled and lowest empty Kohn–Sham levels are given where they lie at the guest, shifted for its images, which can put them outside the gap.", "cells": "The film is modelled by 6 periodic cells, with no surface, which were chosen from 10 for a low energy and a wide gap. First a learned NEP potential quenched them from the melt at a median rate of about 0.5 K/ps under 0.3 GPa, and the learned PET-MAD-S 1.6 annealed those. r²SCAN, in an earlier build of our DFT code, then aged each by keeping whichever of over 100 local disturbances lowered it, and r²SCAN+rVV10 relaxed it to zero stress. This record uses 2 of them.", "check_against_measurements": "This film and charge haven't been checked. In the method's main check, which it missed, singly charged ions' barriers in SiO₂ and As₂Se₃ were about a quarter too low. Six looser comparisons were from 56% too low to 31% too high, and four disputed or doubtful measurements were missed by factors of 2 to 9.", "known_errors": "Cells' barriers scatter by a median 21% of their mean. A missed chain leaves a barrier too high, and a missed site too low. Searched twice as hard from another seed, 11 barriers under 2.8 eV moved by a mean of 7% (37% at worst). Higher ones are usually too high: 11 moved by a mean of 12% (39% at worst), mostly downwards. The RPA, at r²SCAN's structures, differed from 113 full shells' barriers by a mean of 4%, and VASP's r²SCAN from 14 barriers by 1%. In cells four times as large, 9 barriers at charge +1 moved by a mean of 1.4%, and 3 other saddles weren't found again. Real films have rarer and deeper traps, and other defects, than a few small cells do.", "film_alone": {"atoms_in_a_cell": {"As": 30, "Ge": 20, "Se": 50}, "density_g_per_cm3": 4.48, "r²SCAN_permittivity_at_Γ_as_a_median_of_three_cells": {"static": 9.21, "optical": 6.99}, "gap_at_Γ_eV": {"r²SCAN": 1.32, "r²SCAN+rVV10": 1.31, "PBEsol": 1.06, "HSE06": 1.78, "DD-PBE0": 1.85}, "flaws_summed_over_these_cells": {"As with 4 bonds": 1, "Ge with 3 bonds": 2, "Ge with 2 bonds": 2, "Se with 3 bonds": 3, "Se with 1 bonds": 2}}, "definitions": "A cell's barrier is the highest top on the lowest chain of hops found that takes the guest from its lowest site to a site at least 10 Å away, and counts from the lowest site. The search, in r²SCAN, pulled the guest from the low sites in many directions, ran elastic bands between some of them, converged the saddles that mattered, and relaxed to both sides of each. The other methods were run only at the first site and r²SCAN's one or two highest tops, so they can miss their own highest. It's that atom's own barrier, with no field and no other defect. The charge is the whole cell's, and the barrier has no correction for its images. The film's strain energy is that of its atoms as they stand, with the guest taken away, over the untouched film. Its lasting change compares the last site with the first, each emptied and relaxed. Two of the film's atoms count as bonded up to 0.33 Å over their covalent radii's sum, unless both are Si, Ge, B or P and they share two or more N, O or C neighbours. A bond is listed as broken or made only if their distance also changes by over 0.5 Å, and a metal's contacts with metals, Si or Ge aren't listed.", "this_charge's_mean_energy_over_the_stablest_at_mid-gap_eV": {"r²SCAN": 0.0, "HSE06": 0.0}, "mean_barrier_eV": {"r²SCAN": 1.53, "r²SCAN+rVV10": 1.53, "PBEsol": 1.24, "HSE06": 1.71, "DD-PBE0": 1.53}, "methods_spread_percent_of_r²SCAN's": 31, "methods_agree_on_the_cells'_order": false, "rates": {"about": "log₁₀ of the rate a second of such a move, from each method's mean barrier, with an assumed prefactor of 10¹³ a second, no field, and the film and the charge unchanged. An error of 0.2 eV is 1.5 powers of ten at 400 °C.", "100 °C": {"r²SCAN": -7.7, "r²SCAN+rVV10": -7.7, "PBEsol": -3.7, "HSE06": -10.1, "DD-PBE0": -7.7, "r²SCAN's_slowest_and_fastest_cells": [-8.5, -6.8]}, "400 °C": {"r²SCAN": 1.5, "r²SCAN+rVV10": 1.5, "PBEsol": 3.7, "HSE06": 0.2, "DD-PBE0": 1.5, "r²SCAN's_slowest_and_fastest_cells": [1.1, 2.0]}}, "by_cell": {"cell 1": {"search": "136 pulls and 6 bands met 91 sites and 17 converged saddles, in 9,366 force calls, of which the last 4,110 gained little or nothing.", "barrier_eV": {"r²SCAN": 1.47, "r²SCAN+rVV10": 1.48, "PBEsol": 1.33, "HSE06": 1.67, "DD-PBE0": 1.46}, "r²SCAN": {"lowest_site": {"film's_bonds_changed": {"broken": {"As–Se": 1, "As–As": 1, "Ge–Se": 1}, "made": {"As–Se": 1, "Ge–Se": 1}}, "neighbours_Å": "Se 2.86, As 2.92, Se 3.04, As 3.14, Se 3.24", "guest's_Bader_charge_e": 0.87, "cell's_moment_μB": 0, "film's_strain_energy_eV": 1.48, "atoms_within_3.6_Å_of_the_guest_xyz": "Se -2.85 0.15 -0.22; As -0.47 1.48 2.47; Se 1.63 -1.48 2.09; As 1.12 2.62 -1.32; Se -1.21 -3.00 0.17; Se -0.47 -0.84 -3.22"}, "highest_top": {"distance_from_the_lowest_site_Å": 9.4, "film's_bonds_changed_since_then": {"broken": {"Ge–Se": 1}, "made": {"As–Se": 1, "Ge–Se": 1}}, "neighbours_Å": "Se 2.90, Se 2.96, Se 3.04, Se 3.06", "guest's_Bader_charge_e": 0.99, "cell's_moment_μB": 0, "film's_strain_energy_eV": 1.8, "atoms_within_3.6_Å_of_the_guest_xyz": "Se 1.44 1.62 1.92; Se -2.16 0.68 1.91; Se 1.64 -2.54 -0.39; Se 2.33 0.98 -1.72"}, "hops": [{"top_eV": 1.01, "neighbours_at_the_top_Å": "Se 2.99, Se 3.03, Se 3.10, Se 3.12, Se 3.15, As 3.18", "next_site_eV": 0.25, "neighbours_there_Å": "As 2.81, Se 2.88, Se 3.02, Se 3.04", "guest_moves_Å": 1.8, "film's_largest_move_Å": 1.3}, {"top_eV": 1.4, "neighbours_at_the_top_Å": "Se 2.97, Se 3.01, Se 3.09, Se 3.11", "next_site_eV": 0.91, "neighbours_there_Å": "Se 2.83, Se 2.94, Se 2.97, As 3.19", "guest_moves_Å": 3.8, "film's_largest_move_Å": 1.5, "lesser_sites_passed": 3}, {"top_eV": 1.18, "neighbours_at_the_top_Å": "Se 2.85, Se 2.93, Se 3.03, As 3.14", "next_site_eV": 1.0, "neighbours_there_Å": "Se 2.92, Se 2.94, Se 3.08, As 3.16", "guest_moves_Å": 0.2, "film's_largest_move_Å": 1.1}, {"top_eV": 1.46, "neighbours_at_the_top_Å": "Se 2.86, As 2.95, Se 3.15", "next_site_eV": 1.18, "neighbours_there_Å": "Se 2.88, Se 2.89, As 3.01", "guest_moves_Å": 2.9, "film's_largest_move_Å": 0.7}, {"top_eV": 1.47, "neighbours_at_the_top_Å": "Se 2.90, Se 2.96, Se 3.04, Se 3.06", "next_site_eV": 1.15, "neighbours_there_Å": "Se 2.88, Se 2.91, Se 2.99", "guest_moves_Å": 3.0, "film's_largest_move_Å": 0.9}], "film's_bonds_changed_at_the_end": {"broken": {"Ge–Se": 1}, "made": {"As–Se": 1, "Ge–Se": 1}}, "lasting_change_in_the_film_eV": 0.0}}, "cell 2": {"search": "141 pulls and 6 bands met 91 sites and 20 converged saddles, in 9,718 force calls, of which the last 4,019 gained little or nothing.", "barrier_eV": {"r²SCAN": 1.59, "r²SCAN+rVV10": 1.58, "PBEsol": 1.15, "HSE06": 1.75, "DD-PBE0": 1.61}, "r²SCAN": {"lowest_site": {"film's_bonds_changed": {"broken": {"Se–Se": 1}}, "neighbours_Å": "Se 2.80, Se 2.87, Se 3.15", "guest's_Bader_charge_e": 0.96, "cell's_moment_μB": 0, "film's_strain_energy_eV": 1.83, "atoms_within_3.6_Å_of_the_guest_xyz": "Se 0.45 0.47 -2.72; Se 1.70 -2.29 -0.31; Se -2.52 -1.53 -1.13; Ge 3.02 -1.02 1.08; Se 3.09 1.32 0.45; As -1.90 0.03 -2.97"}, "highest_top": {"distance_from_the_lowest_site_Å": 4.2, "film's_bonds_changed_since_then": {"broken": {"As–As": 1, "As–Se": 2}, "made": {"As–As": 1, "As–Se": 1, "Se–Se": 1}}, "neighbours_Å": "Se 2.79, Se 3.03, As 3.05, Se 3.13", "guest's_Bader_charge_e": 0.93, "cell's_moment_μB": 0, "film's_strain_energy_eV": 2.18, "atoms_within_3.6_Å_of_the_guest_xyz": "Se 1.37 2.27 -0.87; Se 0.89 -2.81 -0.71; As 2.55 -1.09 -1.28; Se -2.87 -0.87 -0.90; Se -2.24 1.49 1.87; Se -1.08 -2.32 2.25"}, "hops": [{"top_eV": 0.92, "neighbours_at_the_top_Å": "Se 2.79, Se 2.95, Se 3.08, Se 3.20", "next_site_eV": 0.71, "neighbours_there_Å": "Se 2.77, Se 2.99, Se 3.02, Se 3.03", "guest_moves_Å": 3.0, "film's_largest_move_Å": 3.1}, {"top_eV": 1.57, "neighbours_at_the_top_Å": "Se 2.81, Se 2.97, Se 3.04, Se 3.06, Se 3.08", "next_site_eV": 0.99, "neighbours_there_Å": "Se 2.84, As 2.99, As 3.10, Se 3.13, Se 3.22", "guest_moves_Å": 0.8, "film's_largest_move_Å": 1.2}, {"top_eV": 1.59, "neighbours_at_the_top_Å": "Se 2.79, Se 3.03, As 3.05, Se 3.13", "next_site_eV": 0.54, "neighbours_there_Å": "As 2.87, Se 2.88, As 3.10, Se 3.20, Se 3.25, Se 3.25", "guest_moves_Å": 3.8, "film's_largest_move_Å": 1.7, "lesser_sites_passed": 2}, {"top_eV": 1.46, "neighbours_at_the_top_Å": "As 2.71, Se 2.91, Se 3.02, Se 3.07", "next_site_eV": 0.57, "neighbours_there_Å": "Se 2.78, As 2.92, Se 3.02, Se 3.05, Se 3.22", "guest_moves_Å": 3.6, "film's_largest_move_Å": 1.1}, {"top_eV": 1.18, "top_is": "the highest point of a pull or a band, as no saddle converged", "neighbours_at_the_top_Å": "Se 2.77, As 2.85, As 2.98, Se 3.17", "next_site_eV": 0.7, "neighbours_there_Å": "As 2.77, Se 2.82, As 2.86, Se 3.17", "guest_moves_Å": 1.3, "film's_largest_move_Å": 1.5}, {"top_eV": 1.03, "neighbours_at_the_top_Å": "Se 2.86, As 2.88, As 3.01", "next_site_eV": 0.89, "neighbours_there_Å": "Se 2.84, As 2.89, Se 3.11, Se 3.20, Se 3.24", "guest_moves_Å": 2.6, "film's_largest_move_Å": 0.7}], "film's_bonds_changed_at_the_end": {"broken": {"As–As": 2, "As–Se": 2}, "made": {"As–As": 2, "As–Se": 1, "Se–Se": 1}}, "lasting_change_in_the_film_eV": 0.23}}}, "doubts": ["Some of these results are doubtful; see the notes after them."], "notes_on_the_results": {"doubts": ["At the lowest site in cell 1, the guest binds to or undoes a flaw of the cell's own (As with 4 bonds, Ge with 2 bonds, Se with 1 bonds), which may hold some of the charge, and may be rarer in a real film."]}, "run_times": ["further relaxations at one charge, in r²SCAN at the searches' cutoff, in our DFT code, 2 runs (101 atoms): 179 to 195 s each on one H100.", "a stretch of the search for hops, in r²SCAN at the searches' cutoff, in our DFT code, 3 runs (101 atoms): 485 to 1,194 s each on one H100.", "bands that could complete a lower chain, in r²SCAN at the searches' cutoff, in our DFT code (101 atoms): 81 s on one H100.", "single points in r²SCAN, with the search for lower states, in our DFT code, 8 runs (100 to 101 atoms): 429 to 2,646 s each on 8 vCPUs (AMD EPYC 9755).", "single points in r²SCAN, then r²SCAN+rVV10, then PBEsol, with the search for lower states, in our DFT code, 6 runs (101 atoms): 440 to 887 s each on 8 vCPUs (AMD EPYC 9755).", "single points in HSE06, then DD-PBE0, with the search for lower states, in our DFT code, 6 runs (101 atoms): 46 to 76 s each on one H100.", "relaxations of the film with the guest taken out, in r²SCAN at the searches' cutoff, in our DFT code, 2 runs (100 atoms): 1,053 to 1,628 s each on 4 vCPUs (AMD EPYC 9755)."]}